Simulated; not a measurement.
{"formula": "ZnSnSb2", "space_group": "I-42d", "property": "Raman spectrum", "method": {"name": "harmonic modes at Γ, from force constants by displacements in r²SCAN+rVV10, and Born charges and Raman tensors by perturbation theory in r²SCAN, with Placzek's formula for a powder's areas at 532 nm and 300 K, off resonance", "program": "The DFT code, with our own scripts for the modes, their symmetries and their areas", "known_error": "In our tests on 40 insulators, half of 110 measured Raman lines were met within 1.4%, and nine in ten within 7%."}, "notes": ["Strongest means of largest area. Widths aren't calculated, and a narrow line may stand taller.", "Stability away from Γ wasn't calculated.", "The remaining notes are on the crystal's structure and ground state.", "With spin–orbit coupling a gap in r²SCAN+rVV10 is usually too narrow, so it needn't be nearer the real one than the gap without."], "caution": "Some of these results are doubtful; see the notes after them.", "structure": {"cell": {"a": 6.28, "c": 12.601}, "sites": [["Zn", "4a", 0, 0, 0], ["Sn", "4b", 0, 0, 0.5], ["Sb", "8d", 0.2233, 0.25, 0.125]], "relaxed_in": "r²SCAN+rVV10", "starting_structure": "a calculated one from the Materials Project"}, "values": {"lines_allowed_by_symmetry": 13, "strongest_line_cm-1": null, "strongest_line_percent_of_area": null, "strongest_line_efficiency_1e-9_per_cm_per_sr": null, "total_efficiency_1e-9_per_cm_per_sr": null, "lines": [{"frequency_cm-1": 46, "symmetry": "E", "area_percent_of_strongest": null, "kinetic_energy_and_motion": "Sb 52%, Sn 28%, Zn 20%"}, {"frequency_cm-1": 69, "symmetry": "E", "area_percent_of_strongest": null, "kinetic_energy_and_motion": "Sb 55%, Zn 23%, Sn 22%"}, {"frequency_cm-1": 134, "symmetry": "A1", "area_percent_of_strongest": null, "kinetic_energy_and_motion": "Sb 100%"}, {"frequency_cm-1": 152, "symmetry": "E", "area_percent_of_strongest": null, "kinetic_energy_and_motion": "Zn 62%, Sn 38%"}, {"frequency_cm-1": 182, "symmetry": "E", "area_percent_of_strongest": null, "kinetic_energy_and_motion": "Sn 49%, Sb 48%"}, {"frequency_cm-1": 183, "symmetry": "B2", "area_percent_of_strongest": null, "kinetic_energy_and_motion": "Sb 55%, Sn 45%"}, {"frequency_cm-1": 188, "symmetry": "E", "area_percent_of_strongest": null, "kinetic_energy_and_motion": "Sb 46%, Zn 34%, Sn 20%; stretches Zn–Sb"}, {"frequency_cm-1": 192, "symmetry": "B1", "area_percent_of_strongest": null, "kinetic_energy_and_motion": "Zn 48%, Sb 46%; stretches Zn–Sb"}, {"frequency_cm-1": 196, "symmetry": "E", "area_percent_of_strongest": null, "kinetic_energy_and_motion": "Zn 42%, Sb 42%, Sn 16%; stretches Zn–Sb"}, {"frequency_cm-1": 205, "symmetry": "B2", "area_percent_of_strongest": null, "kinetic_energy_and_motion": "Zn 57%, Sb 42%; stretches Zn–Sb"}], "other_lines_cm-1": [66, 69, 170], "optical_modes_by_where_symmetry_allows_them": {"Raman": "A1 + 3B1", "Raman and infrared": "3B2 + 6E", "neither Raman nor infrared": "2A2"}, "mean_electronic_permittivity": null}, "ground_state": {"method": "r²SCAN+rVV10", "program": "dft", "energy_above_hull_meV_per_atom": 0, "magnetic_order": "none"}, "notes_on_the_results": {"notes": ["Of the 13 lines, 10 are described in full.", "In r²SCAN+rVV10 the crystal has almost no gap, so any laser would be in resonance.", "In r²SCAN+rVV10 the least direct gap is only 0.25 eV, which is too small for us to rely on the response to a field.", "In r²SCAN+rVV10 the least direct gap is only 0.25 eV, which is too small for us to rely on a response of third order.", "The program's own bound on the numerical error of the Raman tensors, in r²SCAN, stayed over a quarter of their largest entry on the meshes that were tried. That happens where the bands are light and the gap is narrow, and here the gap on the k-mesh is about 0.3 eV. So the lines' areas, the permittivity and any longitudinal frequency are unsettled, and nothing that rests on them counts as a value.", "Its lines under 50 cm⁻¹ aren't counted among the strongest, in the shares or in the efficiencies. They lie close to the laser's own line, and their areas go nearly as the inverse square of an unsure frequency. As calculated, and in percent of the strongest line above 50 cm⁻¹, the area is under 1 at 46 cm⁻¹.", "By the unsettled areas, the line of largest area above 50 cm⁻¹, at 196 cm⁻¹ and of symmetry E, has an efficiency of 80320 × 10⁻⁹ per cm and steradian, and 31% of the area of all the transverse lines above 50 cm⁻¹. Together, they have 256715 in the same unit.", "The Raman tensors hadn't settled with the k-points and the real-space grids. The DFT code bounds their error by 58% of the largest entry, and a strength goes as their square.", "With a least direct gap of only 0.25 eV in r²SCAN+rVV10, the Raman strengths are rough, and in our test a gap of 1.2 eV gave ZnO the wrong strongest line. They grow fast as a gap narrows, so any error in the gap shows in them, and a laser of 2.33 eV that is near the real gap, or above it, gives other strengths, by resonance.", "Polar modes are given at their transverse frequencies, with only the Raman area that is scattered near those. Their longitudinal and oblique waves scatter at other frequencies, up to 211 cm⁻¹, and are left out of the lines, the total and the shares.", "Spin–orbit coupling, which this spectrum leaves out, closes the crystal's calculated gap, and if it closes the real one these values don't hold.", "The remaining notes are on the crystal's structure and ground state.", "In r²SCAN+rVV10, a gap as narrow as this crystal's is often half the real one, or less."]}, "run_times": {"this_property": ["r²SCAN+rVV10 finite-difference Γ-point phonons with their ground state, 2 runs (8 atoms): 2.4 min (147 k-points) and 11 min (600 k-points) on 16 vCPUs.", "r²SCAN DFPT permittivity and Born charges with their ground state (8 atoms, 147 k-points, 3,072-point k-mesh for the field's response in a reduced basis): 29 min on 32 vCPUs (AMD EPYC).", "r²SCAN DFPT Raman tensors and χ⁽²⁾ with their ground state, 2 runs (8 atoms, 1,200-point k-mesh for the field's response in a reduced basis): 2.4 h (4×4×4 k-mesh) and 2.4 h (5×5×5 k-mesh) on 16 vCPUs (AMD EPYC).", "Together these used 95 vCPU-hours."]}}